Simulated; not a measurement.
{"formula": "Cs2Au2UTe4", "space_group": "C2/m", "property": "Mössbauer parameters", "of": {"nucleus": "197Au"}, "method": {"name": "r²SCAN+rVV10", "program": "dft", "known_error": "Those of linear gold(I) were 11 to 38% too small, and those of square-planar gold(III) up to 1.9 mm/s off, most of all where the measured one is near zero. These runs use the DFT code's usual PAW data, as the ground state did."}, "notes": ["The hyperfine field rests on the calculated magnetic order, leaves out its orbital and dipolar parts, which can be as large, and isn't given as a value. It has hardly been tested at this nucleus, and may be several times off.", "Spin–orbit coupling is left out, which can move the gradients at and beside Au, U and Te. In our tests it moved some heavy elements' by next to nothing, and Bi's in Bi₂Se₃ by over half.", "The gradients are those of the magnetic state, whose order, uneven filling of the orbitals or slight distortion can give a site a gradient or an asymmetry that the structure's symmetry forbids.", "The remaining notes are on the crystal's structure and ground state.", "A partly filled 5f shell has several states in r²SCAN, and a calculation can end in one that is up to 0.1 eV per atom above the lowest, with another gap and another ranking of the magnetic orders. In our tests, r²SCAN's volumes for metals with moments on uranium ran from 4% too small to 7% too large.", "DFT can miss strong correlation in the 5f bands of uranium, so the real states at the Fermi level may be quite different.", "r²SCAN+rVV10 can give a metal moments that are too large, or that the real one lacks, and can choose the wrong order."], "caution": "The crystal's structure or ground state is in some doubt; see the notes after the results.", "structure": {"cell": {"a": 18.765, "b": 4.607, "c": 8.246, "beta": 112.26}, "sites": [["Cs", "4i", 0.1449, 0, 0.612], ["Au", "4i", 0.3723, 0, 0.7917], ["U", "2a", 0, 0, 0], ["Te", "4i", 0.1834, 0, 0.1394], ["Te", "4i", 0.4903, 0, 0.2469]], "relaxed_in": "r²SCAN+rVV10", "starting_structure": "a calculated one from the Alexandria database"}, "values": {"sites": {"Au": {"isomer_shift_mm_per_s": null, "quadrupole_splitting_mm_per_s": 4.17, "Vzz_1e21_V_per_m2": 38.8, "asymmetry": 0.28, "Vzz_axis": "at 83° to its shortest bond (to Te)", "contact_hyperfine_field_T": null}}}, "ground_state": {"method": "r²SCAN+rVV10", "program": "dft", "energy_above_hull_meV_per_atom": 23, "magnetic_order": "antiferromagnetic", "kind_of_order_is_decided_in_this_method": false}, "notes_on_the_results": {"notes": ["The parameters are for atoms at rest. Velocities are for the γ ray of 77.3 keV. The splitting has the sign of eQVzz, for the ground level's tabulated quadrupole moment Q of +547 mb (Stone, IAEA, INDC(NDS)-0833, 2021).", "At Au the isomer shift comes out as +1.52 mm/s.", "At Au the calculation gives a contact hyperfine field of size 4.1 T.", "By Löwdin's projections in the DFT code, Au's d orbitals hold 9.70 electrons, and dxy + dx²−y² − (dxz + dyz)/2 − dz² is −0.07, with z along the axis of Vzz. These counts move charge from anions to cations, so they compare only between sites with like neighbours, and to about 0.03 electron. A positive imbalance makes Vzz more positive, but uneven p orbitals, which aren't counted, often outweigh it.", "The isomer shift is against a source in Pt, from the density at the nucleus by a straight line that is fitted to the measured shifts of 12 sites. It misses those by nearly a fifth of their range, so the shift isn't given as a value.", "The remaining notes are on the crystal's structure and ground state.", "The ground state's moments on uranium are the spins alone, without the orbital moments that spin–orbit coupling brings. The real moments on uranium, and their order, may be quite different, and in many such metals they vanish.", "The magnetic order is undecided, since the lowest states are too close to rank with confidence."]}, "run_times": {"this_property": ["r²SCAN+rVV10 single point with electric field gradients (18 atoms, 400 k-points, spin-polarised): 11 min on 16 vCPUs (Intel Xeon).", "r²SCAN+rVV10 single point with electric field gradients on a coarser k-mesh as a check (18 atoms, 144 k-points, spin-polarised): 1.8 min on 16 vCPUs (Intel Xeon).", "r²SCAN+rVV10 single point (18 atoms, 144 k-points, spin-polarised): 8.2 min on 16 vCPUs (Intel Xeon).", "Together these used 5.6 vCPU-hours."]}}